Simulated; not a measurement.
{"formula": "K4Pa3UN8", "space_group": "R-3m", "property": "band gap", "method": {"name": "HSE06, without phonons or spin–orbit coupling", "program": "dft", "known_error": "We have no test on such magnets, and in our tests on four magnetic dioxides of actinides HSE06 missed the measured gap by 0.3 eV on average."}, "notes": ["Spin–orbit coupling, which is left out, splits a partly filled f shell, and may change this gap markedly.", "The remaining notes are on the crystal's structure and ground state.", "Few compounds of Pa have been made, so a missing competing phase is likelier than usual.", "A partly filled 5f shell has several states in r²SCAN, and a calculation can end in one that is up to 0.1 eV per atom above the lowest, with another gap and another ranking of the magnetic orders. In our tests against measurement, r²SCAN bound U₂N₃ too strongly, by 0.12 to 0.15 eV per atom, though it had UN's formation energy right.", "The ground state's moments on uranium are the spins alone, without the orbital moments that spin–orbit coupling brings. The real moments on uranium, and their order, may be quite different, or they may vanish.", "r²SCAN puts the filled 5f levels of uranium too high and the empty ones too low, so the real gap may be much wider than r²SCAN's.", "r²SCAN can choose the wrong magnetic order, or give one to a crystal that really has none."], "values": {"band_gap_eV": 3.06, "gap_type": null, "least_direct_gap_eV": null, "band_gap_with_spin_orbit_eV": null}, "structure": {"cell": {"a": 7.17, "c": 19.137}, "sites": [["K", "3a", 0, 0, 0], ["K", "9e", 0.5, 0, 0], ["Pa", "9d", 0.5, 0, 0.5], ["U", "3b", 0, 0, 0.5], ["N", "6c", 0, 0, 0.2202], ["N", "18h", 0.1652, 0.8348, 0.5537]], "relaxed_in": "r²SCAN", "starting_structure": "a calculated one from the Alexandria database"}, "ground_state": {"method": "r²SCAN", "program": "dft", "energy_above_hull_meV_per_atom": 0, "band_gap_eV": 1.19, "band_gap_with_spin_orbit_eV": 1.02, "magnetic_order": "antiferromagnetic"}, "notes_on_the_results": {"notes": ["Whether the gap is direct is left open, since the calculated cell, of 32 atoms, is nearly 8 copies of a smaller one, whose bands it folds together.", "HSE06 with spin–orbit coupling isn't set up here for magnets. The change that the coupling makes in r²SCAN would leave a gap of 2.89 eV, but what it does to this partly filled shell there needn't hold in HSE06.", "The remaining notes are on the crystal's structure and ground state.", "The spins lie 7.2 Å or more apart and hardly couple, so they would be paramagnetic at all but the lowest temperatures."]}, "run_times": {"this_property": ["HSE06 single point with band energies, 2 runs (32 atoms, 18 k-points, bands at 7 k-points, spin-polarised): 11 to 24 min each on 32 vCPUs (Intel Xeon).", "PBEsol+U single point, 2 runs (32 atoms, 4 k-points, spin-polarised): 27 to 47 s each on 4 vCPUs.", "PBEsol+U search for the lowest filling of the orbitals (32 atoms, 4 k-points, spin-polarised, light settings): 49 s on 4 vCPUs (AMD EPYC).", "Together these used 19 vCPU-hours."]}}